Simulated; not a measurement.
{"formula": "CdSiAs2", "space_group": "I-42d", "property": "relaxed structure and ground state", "method": {"name": "r²SCAN+rVV10", "program": "dft", "in_general": "The crystal is relaxed with density functional theory in a plane-wave PAW code, using r²SCAN+rVV10, with spin. That is r²SCAN, a meta-GGA functional, with the nonlocal rVV10 term for dispersion forces. DFT starts from a learned potential's guess (PET-MAD or PET-OMat) where that lies near the starting structure, and from the starting structure too where the guess goes far. A few collinear magnetic orders are tried wherever a moment survives, and the relaxation keeps the starting symmetry unless such an order lowers it. All this is at 0 K, for perfectly ordered crystals, without zero-point energy, spin–orbit coupling or a Hubbard U."}, "structure": {"cell": {"a": 5.897, "c": 10.887}, "sites": [["Cd", "4a", 0, 0, 0], ["Si", "4b", 0, 0, 0.5], ["As", "8d", 0.29, 0.25, 0.125]], "relaxed_in": "r²SCAN+rVV10", "starting_structure": "a calculated one from the Materials Project", "before_relaxation": {"space_group": "I-42d", "cell": {"a": 5.915, "c": 10.983}, "sites": [["Cd", "4a", 0, 0, 0], ["Si", "4b", 0, 0, 0.5], ["As", "8d", 0.2907, 0.25, 0.125]]}}, "values": {"volume_Å3_per_atom": 23.67, "density_g_per_cm3": 5.09, "formation_energy_eV_per_atom": -0.189, "cohesive_energy_eV_per_atom": 3.26, "band_gap_eV": 1.15, "least_direct_gap_eV": 1.15, "magnetic_order": "none"}, "notes_on_the_results": {"notes": ["Relaxed CdSiAs₂: space group I-42d, 8 atoms in the primitive cell, 23.67 Å³ per atom, 5.09 g/cm³", "Neighbours: Cd has 4 As at 2.64 Å [CdAs₄ tetrahedron, angles 105 to 118°]. Si has 4 As at 2.36 Å [SiAs₄ tetrahedron]. As has 2 Si at 2.36 Å (117° apart) and 2 Cd at 2.64 Å.", "Formation energy: −0.189 eV per atom, from hcp Cd (space group P6_3/mmc), Si (space group Fd-3m) and grey As (space group R-3m).", "Magnetism: no moments survive from a start with parallel spins.", "Band gap (r²SCAN+rVV10): 1.15 eV, direct, at Γ."]}, "run_times": {"this_calculation": ["r²SCAN+rVV10 single point, 2 runs (8 atoms): 10 s (200 k-points) and 15 s (75 k-points, spin-polarised) on 4 vCPUs (AMD EPYC).", "r²SCAN+rVV10 relaxation (8 atoms, 75 k-points, 5 steps): 12 s on 4 vCPUs (AMD EPYC).", "r²SCAN+rVV10 single point with band energies, 2 runs (8 atoms, 75 k-points): 8 s (bands at 11 k-points) and 11 s (bands at 38 k-points) on 4 vCPUs.", "Together these used 3.7 vCPU-minutes."]}}